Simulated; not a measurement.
{"formula": "Al4C3", "space_group": "R-3m", "property": "point defect", "of": {"defect": "interstitial Al"}, "method": {"name": "r²SCAN supercell at one k-point, searched from several starting structures in PBEsol, corrected for its size, and set against HSE06's band edges", "program": "VASP 6.6.1, with our DFT code for the band edges and the permittivity, and pydefect 0.10.1 for the correction", "known_error": "This sort of defect wasn't checked systematically, but donors' levels deeper than 0.1 eV were 0.4 eV from measured ones on average, and anion vacancies' 0.6 eV; formation energies were 0.5 eV off for Schottky and Frenkel pairs, nearly all in halides, and a like calculation of neutral oxygen vacancies was 0.8 eV off."}, "notes": ["Charges from +3 to +1 were calculated, in a supercell of 63 atoms whose images lie 9.8 Å apart. There, at one k-point, VASP relaxed seven defect structures with PBEsol, and then, with r²SCAN, the best at each charge that the defect held. A relaxation stops, often at its first step in the second functional, once it is predicted to gain under 4 meV more in the first or 8 meV in the second, and that gain is counted. One that runs out of steps may have up to 50 meV left. The size correction (after Kumagai and Oba) uses a static permittivity of 15.3 to 17.1 by axis.", "Aligned by the mean electrostatic potential, HSE06's valence-band top lies 0.50 eV below r²SCAN's, and its conduction-band bottom 0.04 eV below r²SCAN's, whose gap is 1.70 eV with the supercell's settings. Unless it is said below, a deep level stays put while those edges move, so its depth changes by that edge's shift.", "The remaining notes are on the crystal's structure and ground state.", "The gap in r²SCAN is typically 20 to 30% too narrow, by our tests."], "caution": "Some of these results are doubtful; see the notes after them.", "values": {"host_band_gap_eV": 2.16, "stable_charges": [3, 2, 1, 0], "further_charges_may_be_stable": true, "transition_levels": [{"charges": "+3/+2", "above_valence_band_eV": 1.01, "below_conduction_band_eV": 1.15}, {"charges": "+2/+1", "above_valence_band_eV": 1.57, "below_conduction_band_eV": 0.59}, {"charges": "+1/0", "above_valence_band_eV": 2.14, "below_conduction_band_eV": 0.02, "kind": "shallow donor"}], "formation_energy_with_fermi_level_at_valence_band_top_eV": {"+3": -0.02, "+2": 0.99, "+1": 2.56, "0": 4.7}, "formation_energy_with_fermi_level_in_mid_gap_eV": 3.15, "growth_for_these_energies": {"favours_the_defect": "most", "chemical_potentials_from_elements_at_0_K_eV": {"Al": 0.0}, "in_equilibrium_with": ["elemental Al"]}, "opposite_growth": {"chemical_potentials_from_elements_at_0_K_eV": {"Al": -0.39}, "in_equilibrium_with": ["elemental C"], "adds_to_formation_energy_eV": 0.39}, "unpaired_electrons": {"+3": 0, "+2": 1, "+1": 0}, "capture_of_a_carrier": {"charge_before": 3, "captures": "electron", "zero_phonon_line_eV": 1.15, "relaxation_energy_eV": 0.39, "mean_phonon_energy_meV": 62, "huang_rhys_factor": 6.2, "classical_barrier_to_nonradiative_capture_eV": 0.37, "emission_peak_if_radiative_eV": 0.76, "emission_width_at_300_K_eV": 0.4}}, "structure": {"cell": {"a": 3.337, "c": 24.948}, "sites": [["Al", "6c", 0, 0, 0.1301], ["Al", "6c", 0, 0, 0.2935], ["C", "3a", 0, 0, 0], ["C", "6c", 0, 0, 0.2168]], "relaxed_in": "r²SCAN", "starting_structure": "a measured one from the Crystallography Open Database"}, "ground_state": {"method": "r²SCAN", "program": "our DFT code", "energy_above_hull_meV_per_atom": 0, "magnetic_order": "none"}, "notes_on_the_results": {"notes": ["The level (+1/0) is shallow: no supercell had that charge, and a hydrogen-like model with a calculated band mass of 0.36 free-electron masses binds it by roughly 0.019 eV.", "At a charge of +3, it has 3 C at 1.95 Å. At a charge of +2, with one unpaired electron and 34% of the atoms' spin on one Al, it has 3 C at 1.96 Å. At a charge of +1, it has 3 C at 1.97 Å.", "At a charge of +3 the defect can capture an electron from the conduction-band bottom, which frees 1.15 eV. The atoms then move, by 0.8 amu^½ Å in mass-weighted distance, and give 0.39 eV to phonons, so the emission peaks at 0.76 eV. Of that relaxation, 0.17 eV is the correction for the cell's size, mostly for the ions' polarisation beyond it. The motion and its forces are only those within the cell. By the forces that set off that motion, the phonons' mean energy is 62 meV, and so the Huang–Rhys factor is 6.2. That makes the band 0.37 eV wide at half its height in the cold, and 0.40 eV at 300 K. The two states' parabolas cross 0.37 eV up, which is the classical barrier to capture without light. Any error in HSE06's gap passes into these energies. Stiff modes rule the phonons' mean energy, so the Huang–Rhys factor is a lower bound. In our tests in GaN, this method's emission peaks were 0.15 to 0.9 eV too low.", "No run was made at a charge of 0, so a deeper state there isn't ruled out. No run was made at a negative charge, since the search stops where PBEsol shows no level of the defect's own for more electrons, so such a state isn't ruled out. No search was made for a distortion that traps its electron on the host's atoms, and one so light is taken to stay free.", "With the Fermi level less than 0.01 eV above the valence-band top its energy is below zero, so it would form until it had pushed the Fermi level back.", "The size correction reaches 1.9 eV, so the energy at a charge of +3 is less sure. Each charge's spin was chosen in PBEsol, at a k-point that splits degenerate levels, so a higher one may be the true one. Only a few of its possible places were calculated, so a lower one may have been missed. Only the nearest neighbours are listed, so longer bonds may be left out."]}, "run_times": {"this_property": ["Our DFT code, r²SCAN single point (7 atoms, 121 k-points): 3 s on 4 vCPUs (AMD EPYC).", "Our DFT code, HSE06 single point with band energies (7 atoms, 121 k-points, bands at 3 k-points): 17 s on 16 vCPUs (AMD EPYC).", "Our DFT code, r²SCAN single point with band energies (7 atoms, 432 k-points, bands at 4 k-points): 2 s on 4 vCPUs (AMD EPYC).", "Our DFT code, r²SCAN DFPT Γ-point phonons, permittivity and Born charges with their ground state (7 atoms, 256 k-points, 256-point k-mesh for the field's response in a reduced basis): 94 s on 16 vCPUs (Intel Xeon).", "pydefect, finite-size charge corrections, 12 runs: 2 to 3 s each on 4 vCPUs, summing to 28 s.", "Its runs, timed or not, include those on the perfect crystal, and any on an element, but not those behind its hull of competing phases."]}}